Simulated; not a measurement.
{"formula": "Mn3O4", "space_group": "Pbcm", "property": "dielectric response", "method": {"name": "r²SCAN+U (U = 1.7 eV on Mn) finite displacements for the vibrations and the Born charges, by forces and Berry phases, and HSE06 perturbation theory for the electronic permittivity, at 0 K, in its magnetic order", "program": "dft", "known_error": "In our tests of this method on magnetic insulators in which HSE06 gave a value, most of them with a U, the electronic permittivity was typically 5% from the measured one (12 crystals, whose mean errors reached 10%), and the static one typically 7% (15, many measured at room temperature, whose mean errors reached 21%)."}, "notes": ["Perturbation theory here doesn't take r²SCAN with spin, so the electronic permittivity is HSE06's, on the same structure.", "The indices and the reflectance, at normal incidence, hold well below the gap and above the vibrations, and the polarisability is by Clausius and Mossotti's relation. A single permittivity is a mean over directions, and the single index and the reflectance follow from the mean electronic permittivity. The principal indices are listed lowest first, and the birefringence is their spread.", "Tensors have x along a and y in the plane of a and b, and a Born tensor is that of the atom at its site's listed position, with a row for each direction of the field. An element's sites are numbered in the structure's order.", "The listed frequencies are harmonic, at Γ and transverse, with each degenerate set given once. Stability away from Γ wasn't calculated.", "The remaining notes are on the crystal's structure and ground state.", "The measured crystal that matches it was made under high pressure, and may be only metastable at normal pressure.", "A real form can lie above another if it is made at high pressure or temperature. DFT can also misrank two forms, as r²SCAN puts rutile above anatase, and hcp Co above bcc.", "In our tests on oxides of divalent Mn or Ni, the gap in r²SCAN with a U was mostly too narrow, by up to 1.8 eV.", "r²SCAN+U can choose the wrong magnetic order, or give one to a crystal that really has none."], "caution": "Some of these results are doubtful; see the notes after them.", "structure": {"cell": {"a": 3.026, "b": 9.818, "c": 9.613}, "sites": [["Mn", "4d", 0.1918, 0.1437, 0.25], ["Mn", "8e", 0.2952, 0.6156, 0.5694], ["O", "4c", 0.125, 0.25, 0], ["O", "4d", 0.3049, 0.7989, 0.25], ["O", "8e", 0.2966, 0.5297, 0.1117]], "relaxed_in": "r²SCAN+U (U = 1.7 eV on Mn)", "starting_structure": "a measured one from the Crystallography Open Database"}, "values": {"static_permittivity": 19.6, "electronic_permittivity": 5.7, "ionic_permittivity": 13.9, "refractive_index": 2.39, "principal_refractive_indices": [2.315, 2.372, 2.471], "birefringence": 0.155, "reflectance_below_the_gap": 0.168, "electronic_polarisability_Å3_per_formula_unit": 10.4, "static_permittivity_tensor": [[18.6, 0, 0], [0, 19.5, 0], [0, 0, 20.7]], "electronic_permittivity_tensor": [[5.36, 0, 0], [0, 6.1, 0], [0, 0, 5.62]], "born_charges_e": [{"site": "Mn1", "mean": 2.64, "tensor": [[2.61, -0.15, 0], [-0.06, 2.67, 0], [0, 0, 2.64]]}, {"site": "Mn2", "mean": 3.18, "tensor": [[2.81, 0.17, -0.05], [-0.71, 3.61, 0.8], [0.16, 0.61, 3.12]]}, {"site": "O1", "mean": -2.29, "tensor": [[-2.36, 0, 0], [0, -2.87, -0.51], [0, -0.61, -1.63]]}, {"site": "O2", "mean": -2.32, "tensor": [[-1.43, 0.51, 0], [0.18, -2.05, 0], [0, 0, -3.48]]}, {"site": "O3", "mean": -2.2, "tensor": [[-2.22, -0.27, -0.22], [0.26, -2.49, 0.46], [-0.07, -0.01, -1.89]]}], "infrared_active_frequencies_cm-1": [90, 93, 101, 123, 136, 143, 163, 198, 213, 219, 226, 253, 258, 285, 309, 317, 327, 328, 414, 432, 455, 465, 469, 500, 536, 553, 591, 593, 629, 633], "permittivity_that_each_adds": [1.34, 0.18, 0.0, 0.15, 0.31, 0.23, 2.27, 1.64, 0.03, 0.01, 0.44, 0.61, 2.03, 0.09, 0.17, 0.0, 0.01, 0.96, 0.19, 0.0, 0.09, 1.66, 0.14, 0.38, 0.65, 0.04, 0.18, 0.03, 0.03, 0.01], "other_optical_frequencies_cm-1": [64, 99, 105, 105, 110, 132, 140, 148, 156, 157, 160, 166, 171, 180, 205, 224, 239, 247, 251, 257, 257, 261, 278, 281, 302, 326, 326, 334, 360, 363, 367, 395, 406, 418, 422, 463, 470, 475, 485, 486, 516, 521, 523, 524, 533, 572, 601, 620, 630, 632, 649], "highest_polar_longitudinal_frequency_cm-1": 706}, "measured": ["Measured on Mn3O4 (tetragonal spinel, I41/amd): highest zone-centre phonon 660 cm⁻¹ (single crystal, 300 K, Raman scattering).", "Measured on Mn3O4 (I41/amd): refractive index 2.46.", "Measured on Mn3O4 (tetragonal, I41/amd): refractive index 2.46 (293 K).", "Measured on Mn3O4 (hausmannite, I41/amd): size of the birefringence 0.31 (at 589 nm, uniaxial negative).", "Measured on Mn3O4 (hausmannite, I41/amd): size of the birefringence 0.31 (at 589 nm)."], "ground_state": {"method": "r²SCAN+U", "program": "dft", "energy_above_hull_meV_per_atom": 42, "magnetic_order": "antiferromagnetic"}, "notes_on_the_results": {"notes": ["Of the 13.9 that the ions add to the mean permittivity, 2.27 comes from the vibration at 163 cm⁻¹ (kinetic energy 72% Mn and 28% O), 2.03 from that at 258 cm⁻¹ (78% O and 22% Mn) and 1.66 from that at 465 cm⁻¹ (71% O and 29% Mn). The lowest vibration that adds 0.1 or more is at 90 cm⁻¹ (59% Mn and 41% O), and adds 1.34. The polar vibrations' mean frequency, weighted by what each adds and taken over inverse squares, is 180 cm⁻¹.", "The lowest optical vibration's kinetic energy is 61% Mn and 39% O, and the highest one's 87% O and 13% Mn.", "Where the gap without exact exchange is narrow or closed, as it is here, HSE06's electronic permittivity can be far off.", "The structure's symmetry forbids piezoelectricity.", "For comparison, the crystal was relaxed again and calculated wholly in PBEsol, with a U of 3.9 eV on Mn. Its volume there is 0.3% larger. Its gap on the k-mesh is then 1.16 eV. That gives a mean electronic permittivity of 7.69 and a static one of 21.7, with the lowest vibration at 61 cm⁻¹. That relaxation, and any run in PBEsol with phonons or Berry phases, count in this record's times, but not in its values.", "The remaining notes are on the crystal's structure and ground state.", "The crystal lies 42 meV per atom above another structure of this formula, a measured one (COD 9001963) in space group I4_1/amd."]}, "run_times": {"this_property": ["r²SCAN+U finite-difference Γ-point phonons with their ground state (56 atoms, 54 k-points, spin-polarised): 30 min on 16 vCPUs (AMD EPYC).", "r²SCAN+U single point with Berry-phase polarisation, 24 runs (56 atoms, 96 k-points, spin-polarised): 53 s to 4.2 min each on 16 vCPUs (AMD EPYC), summing to 80 min.", "HSE06 single point (56 atoms, 16 k-points, spin-polarised): 1.9 h on 16 vCPUs (AMD EPYC).", "HSE06 DFPT permittivity and Born charges with their ground state (56 atoms, 16 k-points, further k-points of its own for the field's response, spin-polarised): 25 min on 32 vCPUs (AMD EPYC).", "PBEsol+U single point, 2 runs (56 atoms, 16 k-points, spin-polarised): 32 to 40 s each on 4 vCPUs (AMD EPYC).", "PBEsol+U single point (56 atoms, 72 k-points, spin-polarised): 41 s on 16 vCPUs (AMD EPYC).", "PBEsol+U search for the lowest filling of the orbitals (56 atoms, 8 k-points, spin-polarised, light settings): 54 s on 4 vCPUs (AMD EPYC).", "PBEsol+U relaxation (56 atoms, 16 k-points, spin-polarised, 7 steps): 29 s on 16 vCPUs (AMD EPYC).", "PBEsol+U single point with band energies, 4 runs (56 atoms, 72 k-points, spin-polarised): from 27 s (bands at 4 k-points) to 81 s (bands at 54 k-points) on 16 vCPUs (AMD EPYC), summing to 3.3 min.", "PBEsol+U DFPT Γ-point phonons, permittivity and Born charges with their ground state (56 atoms, 54 k-points, further k-points of its own for the field's response, spin-polarised): 15 min on 16 vCPUs (AMD EPYC).", "Together these used 78 vCPU-hours."]}}